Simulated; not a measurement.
{"formula": "Sr3Pt3Zn2", "space_group": "Cmcm", "property": "orbital make-up of the electronic states", "method": {"name": "r²SCAN, with Löwdin's projections of the states", "program": "our DFT code", "known_error": "In our tests on 61 crystals, our DFT code and VASP agreed within 0.05 eV on a centre and 1 point on a share nine times in ten, but another choice of orbitals often changes a share by 10 to 60% of itself, and typically moves a centre by 0.1 eV, or by 0.3 for an early metal's d and 0.7 for a metal's p."}, "notes": ["Our DFT code projects the states on free atoms' orbitals, made orthogonal by Löwdin's method, and our own script averages over energy, so counts and shares are approximate.", "A shell's centre is the mean energy of the middle 80% of its filled states, over all its element's atoms, and its marks are the means around their 10% and 90% points. Its count includes its share of the bonds, so a formally empty shell has one too.", "In our tests against measurement (in arXiv:1505.05245 and arXiv:2007.11150), r²SCAN put the d states of Zn and Cd 1.6 to 3.2 eV too high.", "Energies are from the Fermi level, and states are counted down to −12 eV, or −17 for Zn 3d. A shell may have gaps between its marks, so its centre is a mean and needn't be a level. Weight in a distant band can pull a mark far out, and the centre too.", "Densities of states are of both spins, and are converged to about 5%, except beside narrow peaks and in dips. Those at the Fermi level are averaged over about 0.1 eV, so beside a steep edge they take in its tail.", "The empty d shell of Sr is projected on for the shares, and not for the counts.", "The d shell of Sr is wide enough to take in part of the neighbours' states, so its weight at the Fermi level can be too high.", "These states are calculated without spin–orbit coupling, which would split Pt 5d."], "caution": "Some of these results are doubtful; see the notes after them.", "values": {"filled_shells": {"Pt 5d": {"electrons_per_atom": 9.5, "centre_eV": -2.84, "lower_mark_eV": -4.0, "upper_mark_eV": -1.8}, "Zn 3d": {"electrons_per_atom": 10.0, "centre_eV": -7.24, "lower_mark_eV": -7.3, "upper_mark_eV": -7.0}}, "states_at_the_fermi_level_per_eV_per_atom": 0.35, "mean_states_per_eV_per_atom_in_ranges_from_the_fermi_level": {"−1.5 to 0 eV": 0.35, "−0.3 to 0 eV": 0.34, "0 to 0.3 eV": 0.37, "0 to 1.5 eV": 0.51}, "shares_at_the_fermi_level_percent": {"Sr 4d": 38, "Pt 5d": 16, "the rest": 45}, "states_at_the_fermi_level_per_eV_per_atom_of_its_element": {"Sr 4d": 0.36, "Pt 5d": 0.15, "Zn 3d": 0.007}}, "structure": {"cell": {"a": 4.427, "b": 11.246, "c": 14.85}, "sites": [["Sr", "4c", 0, 0.131, 0.25], ["Sr", "8f", 0, 0.4159, 0.1095], ["Pt", "4c", 0, 0.8203, 0.25], ["Pt", "8f", 0, 0.1125, 0.0392], ["Zn", "8f", 0, 0.2847, 0.5866]], "relaxed_in": "r²SCAN", "starting_structure": "a calculated one from the Alexandria database"}, "ground_state": {"method": "r²SCAN", "program": "our DFT code", "energy_above_hull_meV_per_atom": 31, "magnetic_order": "none"}, "notes_on_the_results": {"notes": ["Within 1.5 eV of the Fermi level the density of states, per eV and atom and averaged over about 0.1 eV, is highest (0.74) at +1.25 eV. Within 1.5 eV of the Fermi level it is lowest (0.24) at −0.95 eV.", "The rest of the states lies in shells that aren't named, such as most elements' outer s, or in no orbital, as between the atoms. At the Fermi level it is so large that the named shells are a poor description. Most metals' empty p shells aren't projected on, so their neighbours' counts and shares take in part of that weight."]}, "run_times": {"this_property": ["Our DFT code, r²SCAN single point with density of states, 2 runs (16 atoms, 243 k-points, 1,280-point k-mesh for the density of states): 72 to 79 s each on 16 vCPUs (AMD EPYC).", "Of these, the runs added for the analysis of the shells (methods run: r²SCAN) used 21 vCPU-minutes.", "Of these, the runs added for the analysis of the Fermi level (methods run: r²SCAN) used 19 vCPU-minutes.", "A calculation may also rest on runs that weren't added for it."]}}